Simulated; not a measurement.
{"formula": "BaSm2PtO5", "space_group": "P4/mbm", "property": "point defect", "of": {"defect": "interstitial O"}, "method": {"name": "r²SCAN supercell at one k-point, searched from several starting structures in PBEsol, corrected for its size, and set against HSE06's band edges", "program": "VASP 6.6.1, with our DFT code for the band edges and the permittivity, and pydefect 0.10.1 for the correction"}, "notes": ["Charges from 0 to −2 were calculated, in a supercell of 72 atoms whose images lie 11.1 Å apart. There, at one mean-value k-point, away from Γ, VASP relaxed nine defect structures with PBEsol, and then, with r²SCAN, the best at each charge that the defect held. A relaxation stops, often at its first step in the second functional, once it is predicted to gain under 4 meV more in the first or 8 meV in the second, and that gain is counted. One that runs out of steps may have up to 50 meV left. The size correction (after Kumagai and Oba) uses a static permittivity of 23 to 24 by axis.", "Each charge's spin was chosen at a k-point that splits degenerate levels, and in PBEsol unless another came close there, so a higher one may be the true one. Only its likeliest places were calculated, so a lower one may have been missed. Only the nearest neighbours are listed, so longer bonds may be left out. In such a compound of Pt, HSE06's gap may be too wide as well as too narrow, and the levels' depths err with it. The edges' error also passes into the formation energies of charged states, and of those with a shallow or localised carrier.", "The remaining notes are on the crystal's structure and ground state.", "Sm is calculated as trivalent, with its 4f electrons held in the core, so their moment and levels are left out. Its PAW file is pslibrary's, regenerated with an added f projector that was set by agreement with VASP.", "Sm's empty 4f level may really lie below the conduction band, and narrow the gap.", "The gap in r²SCAN is usually too narrow, unless a real 4f level lies inside it.", "With spin–orbit coupling a gap in r²SCAN is usually too narrow, so it needn't be nearer the real one than the gap without.", "The ground state's values with spin–orbit coupling are our DFT code's without it, plus the changes that VASP finds in r²SCAN, since our DFT code can't add it with our PAW files that hold 4f electrons in the core."], "caution": "Some of these results are doubtful; see the notes after them.", "structure": {"cell": {"a": 6.683, "c": 5.915}, "sites": [["Ba", "2a", 0, 0, 0], ["Sm", "4h", 0.1734, 0.6734, 0.5], ["Pt", "2d", 0, 0.5, 0], ["O", "2b", 0, 0, 0.5], ["O", "8k", 0.3603, 0.8603, 0.256]], "relaxed_in": "r²SCAN", "starting_structure": "a measured one from the Crystallography Open Database"}, "values": {"host_band_gap_eV": 3.9, "stable_charges": [0, -1, -2], "further_charges_may_be_stable": true, "transition_levels": [{"charges": "0/-1", "above_valence_band_eV": 1.5, "below_conduction_band_eV": 2.4}, {"charges": "-1/-2", "above_valence_band_eV": 2.67, "below_conduction_band_eV": 1.23}], "formation_energy_with_fermi_level_at_valence_band_top_eV": {"0": 1.91, "-1": 3.41, "-2": 6.07}, "formation_energy_with_fermi_level_in_mid_gap_eV": 1.46, "growth_for_these_energies": {"favours_the_defect": "most", "chemical_potentials_from_elements_at_0_K_eV": {"O": -1.1}, "in_equilibrium_with": ["O₂ gas at 1000 K and 1 bar"]}, "opposite_growth": {"chemical_potentials_from_elements_at_0_K_eV": {"O": -1.92}, "in_equilibrium_with": ["elemental Pt", "solid BaSm₂O₄ from the Materials Project"], "adds_to_formation_energy_eV": 0.82}, "unpaired_electrons": {"0": 0, "-1": 1, "-2": 0}, "capture_of_a_carrier": {"charge_before": 0, "captures": "electron", "zero_phonon_line_eV": 2.4, "relaxation_energy_eV": 0.86, "mean_phonon_energy_meV": 64, "huang_rhys_factor": 13.3, "classical_barrier_to_nonradiative_capture_eV": 0.69, "emission_peak_if_radiative_eV": 1.54, "emission_width_at_300_K_eV": 0.6}}, "ground_state": {"method": "r²SCAN", "program": "our DFT code", "energy_above_hull_meV_per_atom": 0, "magnetic_order_without_4f_moments": "none"}, "notes_on_the_results": {"notes": ["Aligned by the mean electrostatic potential, HSE06's valence-band top lies 0.82 eV below r²SCAN's, and its conduction-band bottom 0.17 eV above r²SCAN's, whose gap is 2.91 eV with the supercell's settings. These values leave out spin–orbit coupling, which narrows the ground state's gap by 0.14 eV. The 4f electrons of Sm are held in the core, so any band edge, level or trapping that they would bring is left out. Unless it is said below, a deep level stays put while those edges move, so its depth changes by that edge's shift.", "At a charge of −2, it has 1 Pt at 2.24 Å, 2 Ba at 2.49 Å, 2 O at 2.50 Å and 2 Sm at 2.52 to 2.61 Å. At a charge of −1, with one unpaired electron and 82% of the atoms' spin on one O and one Pt, it has 1 Pt at 2.06 Å, 1 O at 2.49 Å, 2 Ba at 2.54 Å and 2 Sm at 2.60 to 2.79 Å. At a charge of 0, it has 1 Pt at 1.90 Å, 2 Ba at 2.58 Å and 1 Sm at 2.74 Å.", "From its element at 0 K, whatever else that would form, it costs 1.10 eV less.", "At a charge of 0 the defect can capture an electron from the conduction-band bottom, which frees 2.40 eV. The atoms then move, by 2.8 amu^½ Å in mass-weighted distance, and give 0.86 eV to phonons, so the emission peaks at 1.54 eV. Of that relaxation, 0.29 eV is the correction for the cell's size, mostly for the ions' polarisation beyond it. The motion and its forces are only those within the cell. By the forces that set off that motion, the phonons' mean energy is 64 meV, and so the Huang–Rhys factor is 13. That makes the band 0.55 eV wide at half its height in the cold, and 0.60 eV at 300 K. The two states' parabolas cross 0.69 eV up, which is the classical barrier to capture without light. Any error in HSE06's gap passes into these energies. Stiff modes rule the phonons' mean energy, so the Huang–Rhys factor is a lower bound. The electron is taken from its band's edge, though by this method it first traps itself in this crystal, by 0.79 eV, which would lower the zero-phonon line by as much. In our tests in GaN, this method's emission peaks were 0.15 to 0.9 eV too low.", "No run was made at a positive charge, since the search stops where PBEsol shows no level of the defect's own for more holes, so such a state isn't ruled out.", "O₂ is taken as no richer than at 1000 K and 1 bar, and all else is at 0 K. With the Fermi level less than 0.86 eV below the conduction-band bottom its energy is below zero, so it would form until it had pushed the Fermi level back.", "The remaining notes are on the crystal's structure and ground state.", "The ground state's band edges weren't searched for again with spin–orbit coupling, so its gap with that may be too wide."], "on_the_method": {"known_error": "This sort of defect wasn't checked systematically, but donors' levels deeper than 0.1 eV were 0.4 eV from measured ones on average, and anion vacancies' 0.6 eV; formation energies were 0.5 eV off for Schottky and Frenkel pairs, nearly all in halides, and a like calculation of neutral oxygen vacancies was 0.8 eV off."}}, "run_times": {"this_property": ["Our DFT code, r²SCAN single point (18 atoms, 36 k-points): 8 s on 4 vCPUs (AMD EPYC).", "Our DFT code, HSE06 single point with band energies (18 atoms, 36 k-points, bands at 3 k-points): 2.1 min on 16 vCPUs (AMD EPYC).", "Our DFT code, r²SCAN single point with band energies (18 atoms, 5×5×5 k-mesh, bands at 4 k-points): 15 s on 4 vCPUs (AMD EPYC).", "Our DFT code, r²SCAN DFPT Γ-point phonons, permittivity and Born charges with their ground state (18 atoms, 36 k-points, 128-point k-mesh for the field's response in a reduced basis): 4.1 min on 16 vCPUs (AMD EPYC).", "pydefect, finite-size charge corrections, 8 runs: 2 s each on 4 vCPUs (Intel Xeon), summing to 16 s.", "Its runs, timed or not, include those on the perfect crystal, and any on an element, but not those behind its hull of competing phases."]}}